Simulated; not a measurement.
{"formula": "Tl3BiI4Br2", "space_group": "C2", "property": "band gap", "method": {"name": "HSE06, without phonons or spin–orbit coupling, but for the values that name the coupling", "program": "dft", "known_error": "In our tests on ten halides of Tl or Pb, HSE06 without spin–orbit coupling missed the measured gap by 0.3 eV on average, either way."}, "notes": ["The change that spin–orbit coupling makes to the gap is from HSE06 made self-consistent with it.", "In our tests on five halides of Tl or Pb, HSE06's gap with the coupling was 0.4 to 1.0 eV narrower than the measured one.", "Coordinates of k are in the reciprocal axes of the conventional cell."], "structure": {"cell": {"a": 8.068, "b": 14.444, "c": 7.711, "beta": 109.34}, "sites": [["Tl", "2a", 0, 0, 0], ["Tl", "2a", 0, 0.3485, 0], ["Tl", "2b", 0, 0.8522, 0.5], ["Bi", "2a", 0, 0.676, 0], ["I", "4c", 0.233, 0.6741, 0.7502], ["I", "4c", 0.2319, 0.533, 0.2665], ["Br", "4c", 0.224, 0.8181, 0.2269]], "relaxed_in": "r²SCAN+rVV10", "starting_structure": "a calculated one, made by putting other elements into a structure from the Materials Project or the Crystallography Open Database and relaxing it with the learned potential PET-OMat"}, "values": {"band_gap_eV": 2.66, "gap_type": "direct", "valence_top_at": "zone-boundary point k = (0, 1, 0)", "conduction_bottom_at": "zone-boundary point k = (0, 1, 0)", "least_direct_gap_eV": 2.66, "band_gap_with_spin_orbit_eV": 1.77, "gap_type_with_spin_orbit": "indirect, but nearly direct", "least_direct_gap_with_spin_orbit_eV": 1.78}, "ground_state": {"method": "r²SCAN+rVV10", "program": "dft", "energy_above_hull_meV_per_atom": 56, "band_gap_eV": 2.28, "band_gap_with_spin_orbit_eV": 1.45, "magnetic_order": "none"}, "run_times": {"this_property": ["HSE06 single point with band energies, 2 runs (10 atoms): 22 s (12 k-points, bands at 2 k-points) and 23 s (3×3×3 k-mesh, bands at 8 k-points) on 16 vCPUs (AMD EPYC).", "HSE06+SOC single point with band energies (10 atoms, 12 k-points, bands at 2 k-points): 2.6 min on 32 vCPUs (Intel Xeon).", "Together these used 95 vCPU-minutes."]}}